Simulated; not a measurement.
{"material": "Na(110) on Na₂O(111) (antifluorite structure)", "family": "metal films on oxides and halides", "design": {"metal": "Na(110)", "substrate": "Na2O(111)"}, "interface": "Na(110) on Na₂O(111) (antifluorite structure)", "metal_structure": "bcc", "model": "A clean film on a clean face, at 0 K. It is strained to a common cell with at least six of its atoms to a layer, and never to a smaller one or a multiple of that, even where the two lattices match, so it usually meets the face at many different sites. The work of adhesion is the work to part them, or twice the metal's surface energy if that is less. The contact angle follows from it by the Young–Dupré equation.", "method": "r²SCAN+rVV10 with PAW at 450 eV, in the DFT code. The learned potential PET-MAD searched for the face's reconstruction and the film's placing, and DFT relaxed the lowest that it found, with the ceramic's lower half held and the film's outer layers rigid. There is no dipole correction. Each material's crystal and surface energy, and an insulator's band edges, were calculated once beforehand, and aren't among this design's timed runs.", "check_against_measurements": {"summary": "The work of adhesion was compared with published wetting, mostly read at second hand (Harding 1970, Ogino 1973, Li 1992, Gladkikh 2015, and others). Nearly all is of liquid drops, whose works were divided by 0.78, the median ratio of the liquids' measured tensions to the calculated surface energies. On 46 pairs, changes were 0.73 J/m² off, against 0.84 for predicting none, but changes of substrate alone were no better than predicting none, and Fe, Co and Ni on silica came out about 1 J/m² too low. So the least change is supported only for a change of metal. A single contact angle, fitted to all pairs, does better, at 0.60. Pairs that reacted in the laboratory were left out, though some are allowed here, such as Ti on MgO. The angle was not scored, and the height and the barrier are unchecked. Three pairs that were found later, on Y₂O₃ and BaTiO₃, were missed by 0.4 to 0.6 J/m², and leave those figures nearly as they are. Only 16 of the listed crystals were compared, so the rest are unchecked, as are films of Sb, Bi and compounds.", "properties": {"work of adhesion": {"bar": "missed, with an error in a change of 0.73 J/m² where at most 0.45 was allowed, and 73% of signs right where 80% were needed", "least_change_taken_as_resolved": "0.8 J/m²"}}, "failed": {"a work of adhesion's change between two substrates": "an error in a change of 0.68 J/m², against a bar of 0.45 and 0.60 for predicting no change"}}, "known_limit": "The work to part is the strained film's, while the metal's surface energy is the unstrained one. The contact angle, the cap on the work of adhesion and any interface energy therefore mix the two, and may be biased where the strain changes the film's area by over 5%, as it does in this cell. The size of that bias wasn't calculated.", "work_of_adhesion_J_per_m2": 0.26, "work_to_part_J_per_m2": 0.26, "work_to_part_before_sides_relax_J_per_m2": 0.42, "work_to_part_by_PET_MAD_J_per_m2": 0.26, "given_back_as_sides_relax_J_per_m2": {"film": 0.07, "ceramic": 0.09}, "contact_angle_degrees": 90, "metal_surface_energy_J_per_m2": 0.26, "ceramic_surface_energy_mean_of_both_faces_J_per_m2": 0.49, "first_layer_above_highest_ceramic_atom_angstrom": 2.57, "first_layer_to_nearest_ceramic_atom": {"Na–Na": {"least_angstrom": 2.9, "mean_angstrom": 3.3, "film_atoms": 11, "film_atoms_near_the_least": 4, "near_means_within_angstrom": 0.35}, "Na–O": {"least_angstrom": 2.43, "mean_angstrom": 3.51, "film_atoms": 11, "film_atoms_near_the_least": 4, "near_means_within_angstrom": 0.35}}, "in_the_top_angstrom_of_a_cell_of_the_bare_face": "1 Na and 1 O", "area_angstrom2": 129.9, "film_principal_strains": [-0.019, -0.0389], "angle_as_laid_between_film_shortest_in_plane_bond_and_face_shortest_repeat_degrees": 0.0, "k_mesh": [4, 2, 1], "electron_barrier_with_HSE06_edges_eV": 1.14, "ceramic_HSE06_gap_on_its_mesh_eV": 3.55, "barrier_range_over_the_middle_atoms_eV": 0.63, "barrier_definition": "The bulk's HSE06 conduction edge, lined up on the electrostatic potential at the slab's middle atoms, less the slab's r²SCAN+rVV10 Fermi level. The range is the span of those atoms' line-ups. That span is between single sites of a thin, relaxed slab, and isn't the mean's error. In 173 test designs the innermost atoms alone moved the mean by at most about 0.25 eV.", "bulk_HSE06_and_r2SCAN_edges_seconds_on_16_CPUs": 11, "crystals": ["Na₂O is indexed in Fm-3m, with a = 5.478 Å, as DFT relaxed it. It started from the Crystallography Open Database's entry 1010876, which PET-MAD relaxed first."], "structure_relaxed_by_PET_MAD": {"cell_angstrom": [[5.81, 3.354, 0.0], [-9.684, 16.772, 0.0], [0.0, 0.0, 30.629]], "elements": ["Na", "Na", "Na", "Na", "Na", "Na", "Na", "Na", "Na", "Na", "O", "O", "O", "O", "O", "O", "O", "O", "O", "O", "Na", "Na", "Na", "Na", "Na", "Na", "Na", "Na", "Na", "Na", "Na", "Na", "Na", "Na", "Na", "Na", "Na", "Na", "Na", "Na", "O", "O", "O", "O", "O", "O", "O", "O", "O", "O", "Na", "Na", "Na", "Na", "Na", "Na", "Na", "Na", "Na", "Na", "Na", "Na", "Na", "Na", "Na", "Na", "Na", "Na", "Na", "Na", "O", "O", "O", "O", "O", "O", "O", "O", "O", "O", "Na", "Na", "Na", "Na", "Na", "Na", "Na", "Na", "Na", "Na", "Na", "Na", "Na", "Na", "Na", "Na", "Na", "Na", "Na", "Na", "Na", "Na", "Na", "Na", "Na", "Na", "Na", "Na", "Na", "Na", "Na", "Na", "Na", "Na", "Na", "Na", "Na", "Na", "Na", "Na", "Na", "Na", "Na", "Na", "Na", "Na", "Na", "Na", "Na", "Na", "Na", "Na", "Na", "Na"], "positions_angstrom": [[-3.875, 15.653, 5.5], [-7.748, 15.653, 5.5], [-1.938, 12.298, 5.5], [-5.812, 12.298, 5.5], [-0.001, 8.944, 5.5], [-3.875, 8.944, 5.5], [1.935, 5.589, 5.5], [-1.938, 5.589, 5.5], [-5.812, 19.007, 5.5], [-0.001, 2.235, 5.5], [-5.812, 14.534, 6.307], [-3.875, 17.889, 6.307], [-3.875, 11.18, 6.307], [-1.938, 14.534, 6.307], [-1.938, 7.826, 6.307], [-0.001, 11.18, 6.307], [-0.001, 4.471, 6.307], [1.935, 7.826, 6.307], [-7.748, 17.889, 6.307], [3.872, 4.471, 6.307], [-1.938, 16.771, 7.095], [-5.812, 16.771, 7.095], [-0.002, 13.416, 7.095], [-3.875, 13.416, 7.095], [1.935, 10.062, 7.095], [-1.938, 10.062, 7.095], [3.872, 6.707, 7.095], [-0.002, 6.707, 7.095], [-3.875, 20.125, 7.095], [1.935, 3.353, 7.095], [-5.81, 14.536, 8.681], [-3.874, 17.89, 8.681], [-3.874, 11.181, 8.681], [-1.937, 14.536, 8.681], [-1.937, 7.827, 8.681], [-0.0, 11.181, 8.681], [-0.0, 4.472, 8.681], [1.936, 7.827, 8.681], [-7.747, 17.89, 8.681], [3.873, 4.472, 8.681], [-7.747, 13.418, 9.472], [-5.81, 16.772, 9.472], [-5.81, 10.064, 9.472], [-3.873, 13.418, 9.472], [-3.873, 6.709, 9.472], [-1.937, 10.064, 9.472], [-1.937, 3.354, 9.472], [0.0, 6.709, 9.472], [0.0, 0.0, 9.472], [1.937, 3.354, 9.472], [-3.866, 15.652, 10.228], [-7.744, 15.649, 10.237], [-1.941, 12.305, 10.239], [-5.803, 12.296, 10.23], [-0.015, 8.965, 10.235], [-3.891, 8.939, 10.245], [1.947, 5.582, 10.214], [-1.942, 5.608, 10.215], [-5.808, 19.002, 10.257], [0.014, 2.216, 10.229], [-1.901, 16.738, 11.785], [-5.772, 16.724, 11.836], [-0.022, 13.457, 11.852], [-3.888, 13.444, 11.791], [1.9, 10.038, 11.884], [-2.024, 10.066, 11.886], [3.922, 6.747, 11.782], [0.048, 6.737, 11.785], [-3.878, 20.099, 11.895], [1.91, 3.356, 11.887], [-3.872, 15.64, 12.583], [-7.739, 15.644, 12.574], [-1.977, 12.3, 12.571], [-5.824, 12.3, 12.593], [0.006, 8.926, 12.82], [-3.901, 8.909, 12.815], [1.945, 5.618, 12.552], [-1.918, 5.593, 12.548], [-5.788, 19.034, 12.82], [0.011, 2.262, 12.824], [-5.827, 14.506, 13.453], [-3.734, 17.78, 13.397], [-3.925, 11.339, 13.468], [-1.982, 14.528, 13.458], [-1.913, 7.709, 13.34], [-0.154, 11.24, 13.369], [0.008, 4.646, 13.415], [2.086, 7.758, 13.416], [1.985, 1.009, 13.376], [3.788, 4.586, 13.349], [0.056, 8.821, 15.299], [-1.839, 5.564, 16.276], [2.031, 5.612, 16.259], [-2.116, 11.51, 16.448], [-3.889, 8.722, 15.255], [-4.524, 13.995, 16.533], [-6.196, 11.099, 16.503], [-7.144, 16.427, 16.422], [-2.925, 16.872, 16.538], [-9.596, 19.13, 15.306], [-5.549, 19.227, 15.261], [1.88, 8.618, 19.038], [0.152, 5.592, 19.263], [-1.564, 2.566, 18.992], [-0.094, 11.44, 19.107], [-2.032, 8.394, 18.768], [-2.537, 14.165, 19.331], [-4.246, 11.137, 19.284], [-5.03, 16.872, 19.26], [-6.688, 13.856, 19.318], [-7.313, 19.573, 18.763], [-9.21, 16.546, 19.088], [-0.085, 8.502, 22.153], [-1.846, 5.453, 22.153], [2.204, 5.758, 22.153], [-2.374, 11.247, 22.153], [-4.135, 8.197, 22.153], [-4.663, 13.991, 22.153], [-6.424, 10.942, 22.153], [-6.952, 16.736, 22.153], [-2.902, 17.041, 22.153], [-9.241, 19.48, 22.153], [-5.191, 19.786, 22.153], [1.94, 8.655, 25.129], [0.179, 5.605, 25.129], [-1.582, 2.556, 25.129], [-0.349, 11.399, 25.129], [-2.11, 8.35, 25.129], [-2.638, 14.144, 25.129], [-4.399, 11.094, 25.129], [-4.927, 16.888, 25.129], [-6.688, 13.839, 25.129], [-7.216, 19.633, 25.129], [-8.977, 16.583, 25.129]]}, "structure_relaxed_by_DFT": {"cell_angstrom": [[5.81, 3.354, 0.0], [-9.684, 16.772, 0.0], [0.0, 0.0, 30.629]], "elements": ["Na", "Na", "Na", "Na", "Na", "Na", "Na", "Na", "Na", "Na", "O", "O", "O", "O", "O", "O", "O", "O", "O", "O", "Na", "Na", "Na", "Na", "Na", "Na", "Na", "Na", "Na", "Na", "Na", "Na", "Na", "Na", "Na", "Na", "Na", "Na", "Na", "Na", "O", "O", "O", "O", "O", "O", "O", "O", "O", "O", "Na", "Na", "Na", "Na", "Na", "Na", "Na", "Na", "Na", "Na", "Na", "Na", "Na", "Na", "Na", "Na", "Na", "Na", "Na", "Na", "O", "O", "O", "O", "O", "O", "O", "O", "O", "O", "Na", "Na", "Na", "Na", "Na", "Na", "Na", "Na", "Na", "Na", "Na", "Na", "Na", "Na", "Na", "Na", "Na", "Na", "Na", "Na", "Na", "Na", "Na", "Na", "Na", "Na", "Na", "Na", "Na", "Na", "Na", "Na", "Na", "Na", "Na", "Na", "Na", "Na", "Na", "Na", "Na", "Na", "Na", "Na", "Na", "Na", "Na", "Na", "Na", "Na", "Na", "Na", "Na", "Na"], "positions_angstrom": [[-3.875, 15.653, 5.5], [-7.748, 15.653, 5.5], [-1.938, 12.298, 5.5], [-5.812, 12.298, 5.5], [-0.001, 8.944, 5.5], [-3.875, 8.944, 5.5], [1.935, 5.589, 5.5], [-1.938, 5.589, 5.5], [-5.812, 19.007, 5.5], [-0.001, 2.235, 5.5], [-5.812, 14.534, 6.307], [-3.875, 17.889, 6.307], [-3.875, 11.18, 6.307], [-1.938, 14.534, 6.307], [-1.938, 7.826, 6.307], [-0.001, 11.18, 6.307], [-0.001, 4.471, 6.307], [1.935, 7.826, 6.307], [-7.748, 17.889, 6.307], [3.872, 4.471, 6.307], [-1.938, 16.771, 7.095], [-5.812, 16.771, 7.095], [-0.002, 13.416, 7.095], [-3.875, 13.416, 7.095], [1.935, 10.062, 7.095], [-1.938, 10.062, 7.095], [3.872, 6.707, 7.095], [-0.002, 6.707, 7.095], [-3.875, 20.125, 7.095], [1.935, 3.353, 7.095], [-5.81, 14.536, 8.681], [-3.874, 17.89, 8.681], [-3.874, 11.181, 8.681], [-1.937, 14.536, 8.681], [-1.937, 7.827, 8.681], [-0.0, 11.181, 8.681], [-0.0, 4.472, 8.681], [1.936, 7.827, 8.681], [-7.747, 17.89, 8.681], [3.873, 4.472, 8.681], [-7.747, 13.418, 9.472], [-5.81, 16.772, 9.472], [-5.81, 10.064, 9.472], [-3.873, 13.418, 9.472], [-3.873, 6.709, 9.472], [-1.937, 10.064, 9.472], [-1.937, 3.354, 9.472], [0.0, 6.709, 9.472], [0.0, 0.0, 9.472], [1.937, 3.354, 9.472], [-3.862, 15.654, 10.228], [-7.742, 15.649, 10.24], [-1.944, 12.305, 10.245], [-5.8, 12.301, 10.231], [-0.017, 8.969, 10.266], [-3.895, 8.94, 10.271], [1.946, 5.581, 10.226], [-1.944, 5.61, 10.227], [-5.806, 19.003, 10.276], [0.017, 2.218, 10.26], [-1.894, 16.742, 11.792], [-5.763, 16.733, 11.848], [-0.03, 13.468, 11.867], [-3.886, 13.455, 11.8], [1.894, 10.041, 11.912], [-2.032, 10.063, 11.912], [3.928, 6.745, 11.792], [0.048, 6.74, 11.801], [-3.876, 20.099, 11.913], [1.919, 3.344, 11.908], [-3.856, 15.65, 12.551], [-7.725, 15.643, 12.54], [-1.984, 12.31, 12.55], [-5.819, 12.312, 12.562], [0.001, 8.931, 12.811], [-3.906, 8.911, 12.821], [1.953, 5.618, 12.521], [-1.912, 5.592, 12.526], [-5.782, 19.034, 12.818], [0.017, 2.256, 12.812], [-5.822, 14.518, 13.462], [-3.708, 17.778, 13.412], [-3.934, 11.373, 13.484], [-1.986, 14.548, 13.478], [-1.91, 7.698, 13.371], [-0.173, 11.251, 13.391], [0.016, 4.64, 13.419], [2.095, 7.751, 13.422], [1.988, 0.989, 13.404], [3.784, 4.597, 13.366], [0.082, 8.861, 15.314], [-1.83, 5.566, 16.313], [1.971, 5.623, 16.322], [-2.124, 11.514, 16.472], [-3.896, 8.776, 15.244], [-4.533, 13.962, 16.598], [-6.203, 11.09, 16.582], [-7.108, 16.387, 16.51], [-2.956, 16.853, 16.612], [-9.607, 19.092, 15.329], [-5.591, 19.181, 15.247], [1.847, 8.6, 19.028], [0.14, 5.585, 19.327], [-1.551, 2.576, 18.981], [-0.08, 11.461, 19.106], [-2.05, 8.402, 18.71], [-2.538, 14.157, 19.356], [-4.249, 11.162, 19.333], [-5.013, 16.843, 19.32], [-6.69, 13.842, 19.35], [-7.299, 19.565, 18.717], [-9.223, 16.532, 19.1], [-0.081, 8.503, 22.159], [-1.841, 5.453, 22.159], [2.208, 5.758, 22.159], [-2.369, 11.247, 22.159], [-4.13, 8.198, 22.159], [-4.658, 13.992, 22.159], [-6.419, 10.942, 22.159], [-6.947, 16.736, 22.159], [-2.898, 17.041, 22.159], [-9.236, 19.481, 22.159], [-5.186, 19.786, 22.159], [1.944, 8.655, 25.136], [0.184, 5.606, 25.136], [-1.577, 2.556, 25.136], [-0.345, 11.4, 25.136], [-2.105, 8.35, 25.136], [-2.634, 14.144, 25.136], [-4.394, 11.095, 25.136], [-4.922, 16.889, 25.136], [-6.683, 13.839, 25.136], [-7.211, 19.634, 25.136], [-8.972, 16.584, 25.136]]}, "run_times": ["search of a film's placings with PET-MAD (134 atoms): 147 s on 16 vCPUs (AMD EPYC).", "r²SCAN+rVV10 relaxation of a slab, 5 runs (44 to 134 atoms): 21 to 297 s each on 16 vCPUs (AMD EPYC).", "r²SCAN+rVV10 levels of a slab (134 atoms): 96 s on 16 vCPUs (AMD EPYC)."]}